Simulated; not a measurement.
{"formula": "Zr6SnN", "space_group": "R-3", "property": "Mössbauer parameters", "of": {"nucleus": "119Sn"}, "method": {"name": "r²SCAN", "program": "dft", "known_error": "In our tests its isomer shifts missed 27 measured ones by 0.12 mm/s on average, and its splittings were typically a quarter off, and too large for tin(II)."}, "notes": ["The parameters are for atoms at rest. Velocities are for the γ ray of 23.87 keV. The splitting has the sign of eQVzz, for the excited level's tabulated quadrupole moment Q of −132 mb (Stone, IAEA, INDC(NDS)-0833, 2021).", "The isomer shift is against CaSnO₃ or SnO₂, from the density at the nucleus by a straight line that is fitted to the measured shifts of 27 sites. How well it ranks similar crystals hasn't been tested.", "Spin–orbit coupling is left out, which can move the gradients at and beside Sn. In our tests it moved some heavy elements' by next to nothing, and Bi's in Bi₂Se₃ by over half."], "structure": {"cell": {"a": 8.636, "c": 7.64}, "sites": [["Zr", "18f", 0.0873, 0.2521, 0.655], ["Sn", "3a", 0, 0, 0], ["N", "3b", 0, 0, 0.5]], "relaxed_in": "r²SCAN", "starting_structure": "a calculated one from the Alexandria database"}, "values": {"sites": {"Sn": {"isomer_shift_mm_per_s": 1.51, "quadrupole_splitting_mm_per_s": -0.5, "Vzz_1e21_V_per_m2": 6.03, "asymmetry": 0, "Vzz_axis": "along c"}}}, "ground_state": {"method": "r²SCAN", "program": "dft", "energy_above_hull_meV_per_atom": 51, "magnetic_order": "none"}, "notes_on_the_results": {"notes": ["By Löwdin's projections, Sn's valence shell holds 1.32 s and 3.26 p electrons, of which the p orbital along the axis of Vzz holds 1.08 electrons, and the two across it 1.09 each on average. These counts move charge from anions to cations, so they compare only between sites with like neighbours, and to about 0.03 electron. In our tests an imbalance of under 0.2 electron followed the gradient poorly. In a few test crystals an s electron was worth about +3.6 mm/s of shift, and a p electron −0.4."]}, "run_times": {"this_property": ["r²SCAN single point with electric field gradients, 2 runs (8 atoms): 13 s (1,280 k-points) and 20 s (2,500 k-points) on 16 vCPUs (AMD EPYC).", "r²SCAN single point (8 atoms, 540 k-points): 29 s on 4 vCPUs (AMD EPYC).", "Together these used 11 vCPU-minutes."]}}